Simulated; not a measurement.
{"formula": "YSiS3", "space_group": "P2_1/c", "property": "Bader charges", "method": {"name": "r²SCAN, with Bader's analysis of the density", "program": "our DFT code", "known_error": "In our tests on over 100 crystals, our DFT code's and VASP's mean charges of an element differed by 0.01 e in the median, and by about 0.3 e at most, in perchlorates, where our DFT code's match a calculation with all the electrons."}, "notes": ["A Bader charge is not an oxidation state: in a salt it's usually smaller, and in an alloy it also counts how the atoms share the space.", "Our own script averages the atoms' charges, and gives any maximum of the density on a bond between two like atoms of a non-metal or metalloid to those atoms.", "The remaining notes are on the crystal's structure and ground state.", "The gap in r²SCAN is typically 20 to 30% too narrow, by our tests."], "values": {"mean_charges_e": {"Y": 2.08, "Si": 2.02, "S": -1.37}, "mean_basin_volumes_Å3": {"Y": 15.1, "Si": 7.9, "S": 28.0}}, "structure": {"cell": {"a": 6.489, "b": 7.182, "c": 10.977, "beta": 123.32}, "sites": [["Y", "4e", 0.2095, 0.1255, 0.2532], ["Si", "4e", 0.148, 0.6059, 0.067], ["S", "4e", 0.0684, 0.1767, 0.9247], ["S", "4e", 0.2817, 0.6901, 0.9382], ["S", "4e", 0.4164, 0.0221, 0.765]], "relaxed_in": "r²SCAN", "starting_structure": "a calculated one from the Alexandria database"}, "ground_state": {"method": "r²SCAN", "program": "our DFT code", "energy_above_hull_meV_per_atom": 32, "magnetic_order": "none"}, "run_times": {"this_property": ["Our DFT code, r²SCAN single point with Bader charges (20 atoms, 96 k-points): 14 s on 16 vCPUs (AMD EPYC)."]}}